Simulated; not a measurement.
{"formula": "MnAl2Te4", "space_group": "I-4", "property": "effective masses", "method": {"name": "r²SCAN+rVV10 without spin–orbit coupling or phonons, as the bare bands' conductivity masses, averaged over each edge's carriers at 300 K", "program": "The DFT code and BoltzTraP2 26.3.1", "known_error": "We have no test on magnets, whose masses depend strongly on the functional."}, "notes": ["A carrier's mass is the harmonic mean over directions.", "The distance to the next band is the least at one k-point, among the states within 0.1 eV of the edge.", "The masses are averaged over magnetic domains.", "Spin–orbit coupling on its heavy atoms can change the masses markedly.", "The moments are held in their order, which a real crystal may have lost at 300 K. Another order, even of nearly the same energy, can halve or double a heavy mass.", "The remaining notes are on the crystal's structure and ground state.", "Without a U, the gap in r²SCAN+rVV10 of a compound with moments on an open d shell can be several times too narrow.", "With spin–orbit coupling a gap in r²SCAN+rVV10 is usually too narrow, so it needn't be nearer the real one than the gap without.", "r²SCAN+rVV10 can choose the wrong magnetic order, or give one to a crystal that really has none."], "values": {"electron_mass_mₑ": 1.5, "electron_masses_by_direction_mₑ": {"in the ab plane": 1.4, "along c": 1.8}, "electron_density_of_states_mass_mₑ": 1.2, "effective_density_of_conduction_states_at_300_K_per_cm3": 3.3e+19, "distance_to_the_next_conduction_band_of_its_spin_eV": 0.01, "hole_mass_mₑ": 1.5, "hole_masses_by_direction_mₑ": {"in the ab plane": 1.7, "along c": 1.3}, "hole_density_of_states_mass_mₑ": 2.3, "effective_density_of_valence_states_at_300_K_per_cm3": 8.6e+19, "distance_to_the_next_valence_band_of_its_spin_eV": 0.04}, "structure": {"cell": {"a": 6.11, "c": 11.792}, "sites": [["Mn", "2a", 0, 0, 0], ["Al", "2b", 0, 0, 0.5], ["Al", "2c", 0, 0.5, 0.25], ["Te", "8g", 0.2322, 0.2529, 0.6342]], "relaxed_in": "r²SCAN+rVV10", "starting_structure": "a calculated one from the Alexandria database"}, "ground_state": {"method": "r²SCAN+rVV10", "program": "dft", "energy_above_hull_meV_per_atom": 0, "magnetic_order": "antiferromagnetic"}, "notes_on_the_results": {"notes": ["The magnetic cell is twice as large as the crystal's primitive cell. That folds the bands, so the next band can be the same one, brought from another wavevector."]}, "run_times": {"this_property": ["r²SCAN+rVV10 single point with band energies, 5 runs (14 atoms, 108 k-points, spin-polarised): from 48 s (bands at 71 k-points) to 1.9 min (bands at 298 k-points) on 16 vCPUs (AMD EPYC), summing to 7.7 min.", "BoltzTraP2, band interpolation and Boltzmann transport (14 atoms, 14 bands, 599 irreducible k-points): 11 s on 4 vCPUs (AMD EPYC).", "Together these used 2.1 vCPU-hours."]}}